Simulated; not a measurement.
{"formula": "CuPdP2O7", "space_group": "C2/c", "property": "relaxed structure and formation energy", "method": {"name": "r²SCAN", "program": "dft", "known_error": "On oxides and halides in our tests, it missed measured formation enthalpies by 0.07 eV per atom and volumes by 1% on average. Its competing phases and elements may have used any of our builds. Put on one zero, their energies agreed within 0.13 meV per atom in nine of ten, but about one magnetic run in fifty ended in another state."}, "notes": ["A learned potential took the relaxation's first steps, and DFT finished it. No distortion of lower symmetry was looked for, except any that an order of spins or orbitals brings, so the crystal may be unstable against one.", "The hull is built from a list of measured and predicted phases of these elements, in the same method. Most of those were relaxed by a learned potential and then loosely by DFT, which in a few left the potential's cell as it was.", "In our tests the cohesive energies of 22 transition metals missed by 0.4 eV per atom on average, and a compound carries its elements' errors in proportion.", "A label such as O1 counts that element's sites, in the structure's order.", "Our list of phases has no other structure of this formula, so none was compared.", "r²SCAN binds monovalent Cu in oxides too weakly against divalent Cu and the metal, by about 0.1 eV for each Cu atom in our test against measurement. So it makes Cu₂O unstable against CuO and Cu, though the real one is stable.", "r²SCAN can choose the wrong magnetic order, or give one to a crystal that really has none."], "caution": "Some of these results are doubtful; see the notes after them.", "structure": {"cell": {"a": 12.946, "b": 5.159, "c": 8.129, "beta": 99.37}, "sites": [["Cu", "4c", 0.25, 0.25, 0], ["Pd", "4a", 0, 0, 0], ["P", "8f", 0.1116, 0.3724, 0.2659], ["O", "4e", 0, 0.5142, 0.25], ["O", "8f", 0.1128, 0.265, 0.0869], ["O", "8f", 0.1155, 0.161, 0.3966], ["O", "8f", 0.1943, 0.4232, 0.8005]], "relaxed_in": "r²SCAN", "before_relaxation": {"source": "a guess, made by putting other elements into another crystal's structure, and relaxing or resizing it with learned potentials", "space_group": "C2/c", "cell": {"a": 12.907, "b": 5.145, "c": 8.201, "beta": 99.1}, "sites": [["Cu", "4c", 0.25, 0.25, 0], ["Pd", "4a", 0, 0, 0], ["P", "8f", 0.1118, 0.3726, 0.2648], ["O", "4e", 0, 0.5176, 0.25], ["O", "8f", 0.1132, 0.2707, 0.0856], ["O", "8f", 0.1142, 0.1546, 0.3895], ["O", "8f", 0.1959, 0.4263, 0.8022]]}}, "values": {"formation_energy_eV_per_atom": -1.732, "energy_above_hull_meV_per_atom": 0, "cohesive_energy_eV_per_atom": 4.88, "band_gap_eV": 1.02, "gap_is_direct": false, "least_direct_gap_eV": 1.18, "density_g_per_cm3": 4.26, "volume_Å3_per_atom": 12.17, "magnetic_order": "ferromagnetic", "kind_of_order_is_decided_in_this_method": false, "net_moment_μB_per_formula_unit": 1.0, "dimensions_of_bonding": 3, "is_polar": false, "nearest_neighbours_Å": {"P–O": 1.5, "Cu–O": 1.89, "Pd–O": 2.01}, "neighbours": {"Cu": "4 O (2 at 1.89 and 2 at 2.02 Å) [CuO₄ square]", "Pd": "4 O (2 at 2.01 and 2 at 2.04 Å) [PdO₄ square, angles 83 to 97°]", "P": "4 O at 1.50 to 1.61 Å", "O1": "2 P at 1.61 Å (126° apart)", "O2": "1 P at 1.56 Å, 1 Cu at 2.02 Å and 1 Pd at 2.04 Å", "O3": "1 P at 1.52 Å and 1 Pd at 2.01 Å (P–O–Pd 130°)", "O4": "1 P at 1.50 Å and 1 Cu at 1.89 Å (P–O–Cu 131°)"}, "shortest_distances_of_other_pairs_Å": {"Cu–Pd": 3.48}, "lowest_mixture_of_other_formulas": [{"formula": "Cu2P2O7", "space_group": "C2/c", "share_of_atoms": 0.5, "formation_energy_eV_per_atom": -1.811, "structure_is_from": "the Materials Project"}, {"formula": "Pd2P2O7", "space_group": "C2/c", "share_of_atoms": 0.5, "formation_energy_eV_per_atom": -1.638, "structure_is_from": "the Materials Project"}], "energy_above_that_mixture_meV_per_atom": -7}, "notes_on_the_results": {"notes": ["Another state ties with parallel spins, which are shown by convention.", "The lowest orders that were compared lie within 1 meV per magnetic atom of each other, so in this method the crystal would order only below about 10 K, if at all, unless other pairs of spins couple more strongly.", "Through its 4 O, Cu shares corners with 2 Pd and 4 P. Through its 4 O, Pd shares corners with 2 Cu and 4 P. Through its 4 O, P shares corners with 2 Cu, 2 Pd and 1 P (P–O–P 126°).", "The formation energy is relative to fcc Cu, fcc Pd (ferromagnetic in r²SCAN, unlike the real metal; the moments lower that metal by about 10 meV per Pd atom), black P (measured enthalpies usually start from red P or else from white P, which lies higher) and O₂ molecules.", "The relaxed crystal is itself among the listed phases, one built by analogy with a form of HgPdP₂O₇.", "The magnetic order is undecided, since the lowest states are too close to rank with confidence.", "The gap depends on the order: in r²SCAN and on the same k-points, another state, with opposed spins and no net moment, has a gap that is 0.17 eV wider.", "The band gap runs from the top of the valence bands at Γ in the majority spin to the bottom of the conduction bands at a point near k = (0.63, 0, −0.45) in the other. The least direct gap within one spin lies at a point near k = (0, 0.56, 0). Here k is in the reciprocal axes of the conventional cell.", "Without a U, the gap in r²SCAN of a compound with moments on an open d shell can be several times too narrow."]}, "run_times": {"relaxation_and_ground_state": ["The learned potential PET-MAD, first guess at the structure, which DFT may not use (22 atoms): 13 s on 4 vCPUs (Intel Xeon).", "r²SCAN single point, 3 runs (22 atoms, 36 k-points): from 7 s (light settings) to 19 s (spin-polarised) on 4 vCPUs (AMD EPYC), summing to 37 s.", "r²SCAN single point, 14 runs (spin-polarised): from 7 s (22 atoms, 48 k-points, light settings) to 40 s (44 atoms, 80 k-points) on 16 vCPUs (AMD EPYC), summing to 4.1 min.", "r²SCAN relaxation (22 atoms, 36 k-points, spin-polarised, 6 steps): 15 s on 16 vCPUs (AMD EPYC).", "r²SCAN single point with band energies, 2 runs (22 atoms, 160 k-points, spin-polarised): 26 s (bands at 24 k-points) and 28 s (bands at 87 k-points) on 16 vCPUs (AMD EPYC).", "Together these used 87 vCPU-minutes."]}}